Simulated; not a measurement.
{"formula": "Rb2AmTa2O7", "space_group": "I4/mmm", "property": "relaxed structure and formation energy", "method": {"name": "r²SCAN", "program": "dft", "known_error": "On compounds of Pa to Cm in our tests, with or without rVV10, it missed over 50 measured formation enthalpies by 0.07 to 0.08 eV per atom and 147 volumes by 2.2% on average."}, "notes": ["DFT took every step of the relaxation. No distortion of lower symmetry was looked for, except any that an order of spins or orbitals brings, so the crystal may be unstable against one.", "The values with spin–orbit coupling rest on a further run, with no atom moved and the spins started along c. All the others leave it out. With Pa to Cm we haven't tested the coupling's effect on the formation energy against measurement, and it can differ much between functionals and between programs.", "The hull is built from a list of measured and predicted phases of these elements, in the same method. Most of those were relaxed by a learned potential and then loosely by DFT, which in a few left the potential's cell as it was.", "In our tests the cohesive energies of 22 transition metals missed by 0.4 eV per atom on average, and a compound carries its elements' errors in proportion.", "In our tests the cohesive energies of Th to Cm missed by up to 1 eV per atom.", "The density takes Am's mass number as 243.", "The states at the Fermi level are averaged over about 0.1 eV.", "A label such as O1 counts that element's sites, in the structure's order.", "The formation energy is relative to bcc Rb, distorted double hcp Am (antiferromagnetic in r²SCAN, unlike the real metal), bcc Ta and O₂ molecules.", "Our list of phases has no other structure of this formula, so none was compared.", "Nearly all the compounds of Am from which the hull is built are copies of like elements' compounds, so a missing competing phase is likelier than usual.", "A partly filled 5f shell has several states in r²SCAN, and a calculation can end in one that is up to 0.1 eV per atom above the lowest, with another gap and another ranking of the magnetic orders. In our tests against measurement, r²SCAN bound trivalent americium too weakly, by about 0.8 eV for each Am atom, and tetravalent by 0.4. So it can make americium divalent where it really isn't.", "The moments on americium are the spins alone, without the orbital moment. In trivalent americium, the usual kind, the orbital moment cancels the spin, so americium may really have no moment.", "Americium has no stable isotope, so this crystal is radioactive.", "Its two gaps alone don't show whether spin–orbit coupling has inverted the bands.", "Without a U, r²SCAN can turn an insulating oxide or halide with moments into a metal.", "r²SCAN can give a metal moments that are too large, or that the real one lacks, and can choose the wrong order."], "values": {"formation_energy_eV_per_atom": -2.913, "energy_above_hull_meV_per_atom": 0, "cohesive_energy_eV_per_atom": 6.21, "band_gap_eV": 0.0, "states_at_fermi_level_per_eV_per_atom": 0.22, "unenhanced_sommerfeld_coefficient_mJ_per_K2_per_mol_of_atoms": 0.51, "density_g_per_cm3": 8.16, "volume_Å3_per_atom": 15.06, "magnetic_order": "antiferromagnetic", "kind_of_order_is_decided_in_this_method": true, "net_moment_μB_per_formula_unit": 0.0, "formation_energy_with_spin_orbit_eV_per_atom": -2.902, "band_gap_with_spin_orbit_eV": 0.06, "dimensions_of_bonding": 3, "is_polar": false, "nearest_neighbours_Å": {"Ta–O": 1.85, "Am–O": 2.75, "Rb–O": 2.86}, "neighbours": {"Rb": "9 O (4 at 2.86, 1 at 2.98 and 4 at 3.18 Å)", "Am": "12 O (8 at 2.75 and 4 at 2.83 Å) [AmO₁₂ cuboctahedron]", "Ta": "6 O (1 at 1.85, 4 at 2.01 and 1 at 2.09 Å) [TaO₆ octahedron, uneven bonds, angles 84 to 96°]", "O1": "2 Ta at 2.09 Å (180° apart) and 4 Am at 2.83 Å", "O2": "1 Ta at 1.85 Å and 5 Rb (4 at 2.86 and 1 at 2.98 Å)", "O3": "2 Ta at 2.01 Å (168° apart), 2 Am at 2.75 Å and 2 Rb at 3.18 Å"}, "shortest_distances_of_other_pairs_Å": {"Am–Ta": 3.52, "Rb–Ta": 3.62, "Rb–Rb": 3.83}, "lowest_mixture_of_other_formulas": [{"formula": "Rb8Ta6O19", "space_group": "I4/m", "share_of_atoms": 0.66, "formation_energy_eV_per_atom": -2.759, "structure_is_from": "the Materials Project"}, {"formula": "Am3TaO7", "space_group": "Cmcm", "share_of_atoms": 0.306, "formation_energy_eV_per_atom": -3.294, "structure_is_by_analogy": true}, {"formula": "Rb3TaO4", "space_group": "Pnma", "share_of_atoms": 0.018, "formation_energy_eV_per_atom": -2.416, "structure_is_from": "Alexandria"}, {"formula": "Ta", "space_group": "P-42_1m", "share_of_atoms": 0.017, "formation_energy_eV_per_atom": -0.01, "lies_below_the_elements_reference": true, "structure_is_from": "the Materials Project"}], "energy_above_that_mixture_meV_per_atom": -42}, "structure": {"cell": {"a": 4.004, "c": 22.549}, "sites": [["Rb", "4e", 0, 0, 0.1929], ["Am", "2a", 0, 0, 0], ["Ta", "4e", 0, 0, 0.4071], ["O", "2b", 0, 0, 0.5], ["O", "4e", 0, 0, 0.3249], ["O", "8g", 0, 0.5, 0.0833]], "relaxed_in": "r²SCAN", "before_relaxation": {"source": "a guess, made by putting other elements into another crystal's structure, with its cell estimated from like compounds, by learned potentials and a fit to DFT's volumes", "space_group": "I4/mmm", "cell": {"a": 4.023, "c": 22.732}, "sites": [["Rb", "4e", 0, 0, 0.1928], ["Am", "2a", 0, 0, 0], ["Ta", "4e", 0, 0, 0.4076], ["O", "2b", 0, 0, 0.5], ["O", "4e", 0, 0, 0.3253], ["O", "8g", 0, 0.5, 0.0829]]}}, "notes_on_the_results": {"notes": ["Through its 12 O, Am shares faces with 4 Am and 8 Ta, and corners with 4 Am. Through its 6 O, Ta shares faces with 4 Am, and corners with 5 Ta (Ta–O–Ta 168 to 180°). That count leaves out Rb.", "The relaxed crystal is itself among the listed phases, one built by analogy with a form of Rb₂EuTa₂O₇.", "Any gap is under 0.05 eV, as the valence and conduction bands touch or nearly do. r²SCAN puts the filled 5f levels of americium too high and the empty ones too low, which can close a gap."]}, "run_times": {"relaxation_and_ground_state": ["r²SCAN single point, 11 runs (spin-polarised): from 10 s (12 atoms, 72 k-points, light settings) to 34 s (24 atoms, 50 k-points, light settings) on 4 vCPUs (Intel Xeon), summing to 3.2 min.", "r²SCAN single point, 6 runs (spin-polarised): from 12 s (24 atoms, 64 k-points, light settings) to 16 min (24 atoms, 288 k-points) on 16 vCPUs (Intel Xeon), summing to 18 min.", "r²SCAN relaxation, 2 runs (12 atoms, spin-polarised): 58 s (243 k-points, 7 steps) and 90 s (200 k-points, 9 steps) on 16 vCPUs (Intel Xeon).", "r²SCAN single point with band energies (24 atoms, 288 k-points, bands at 134 k-points, spin-polarised): 2.1 min on 16 vCPUs (Intel Xeon).", "r²SCAN single point with density of states (24 atoms, 60 k-points, 480-point k-mesh for the density of states, spin-polarised): 60 s on 16 vCPUs (Intel Xeon).", "r²SCAN+SOC single point with density of states (24 atoms, 60 k-points, 480-point k-mesh for the density of states): 7.9 min on 16 vCPUs (Intel Xeon).", "r²SCAN+SOC single point with band energies, 2 runs (24 atoms, 60 k-points): 5.4 min (bands at 11 k-points) and 21 min (with a search for the band edges over many further k-points) on 16 vCPUs (Intel Xeon).", "Together these used 16 vCPU-hours."]}}